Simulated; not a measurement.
{"formula": "Cs3KNa2Bi2", "space_group": "P3m1", "property": "Bader charges", "method": {"name": "r²SCAN+rVV10, with Bader's analysis of the density", "program": "our DFT code", "known_error": "In our tests on over 100 crystals, our DFT code's and VASP's mean charges of an element differed by 0.01 e in the median, and by about 0.3 e at most, in perchlorates, where our DFT code's match a calculation with all the electrons."}, "notes": ["Sites are numbered by element in the order of the structure's list, and are given only where an element's atoms differ by 0.05 e or more.", "A Bader charge is not an oxidation state: in a salt it's usually smaller, and in an alloy it also counts how the atoms share the space.", "Our own script averages the atoms' charges, and gives any maximum of the density on a bond between two like atoms of a non-metal or metalloid to those atoms.", "The values leave out spin–orbit coupling.", "The remaining notes are on the crystal's structure and ground state.", "Without spin–orbit coupling, the gap in r²SCAN+rVV10 of a compound of Pb, Bi or Po can be far wider than the real one, as it is in PbTe and Bi₂Te₃.", "With spin–orbit coupling a gap in r²SCAN+rVV10 is usually too narrow, so it needn't be nearer the real one than the gap without."], "structure": {"cell": {"a": 5.819, "c": 12.228}, "sites": [["Cs", "1a", 0, 0, 0], ["Cs", "1a", 0, 0, 0.3305], ["Cs", "1b", "1/3", "2/3", 0.5056], ["K", "1b", "1/3", "2/3", 0.8288], ["Na", "1c", "2/3", "1/3", 0.1606], ["Na", "1c", "2/3", "1/3", 0.6844], ["Bi", "1a", 0, 0, 0.6768], ["Bi", "1b", "1/3", "2/3", 0.1618]], "relaxed_in": "r²SCAN+rVV10", "starting_structure": "a calculated one from the Open Quantum Materials Database"}, "values": {"mean_charges_e": {"Cs": 0.6, "K": 0.72, "Na": 0.74, "Bi": -2.01}, "charges_of_unlike_sites_e": {"Bi1": -2.04, "Bi2": -1.97}, "mean_basin_volumes_Å3": {"Cs": 44.7, "K": 27.5, "Na": 15.0, "Bi": 80.2}}, "ground_state": {"method": "r²SCAN+rVV10", "program": "our DFT code", "energy_above_hull_meV_per_atom": 16, "magnetic_order": "none"}, "run_times": {"this_property": ["Our DFT code, r²SCAN+rVV10 single point with Bader charges (8 atoms, 144 k-points): 45 s on 4 vCPUs (Intel Xeon)."]}}